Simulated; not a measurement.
{"formula": "LiTlZrSe3", "space_group": "P2_1/m", "property": "relaxed structure and formation energy", "method": {"name": "r²SCAN+rVV10", "program": "our DFT code"}, "notes": ["A learned potential took the relaxation's first steps, and DFT finished it. No distortion of lower symmetry was looked for, except any that an order of spins or orbitals brings, so the crystal may be unstable against one.", "The values with spin–orbit coupling rest on a further run, with no atom moved. All the others leave it out. In our tests on six compounds, our DFT code and VASP differed by 0.01 eV per atom on average in the coupling's effect on the formation energy.", "The hull is built from a list of measured and predicted phases of these elements, in the same method. Most of those were relaxed by a learned potential and then loosely by DFT, which in a few left the potential's cell as it was.", "In our tests the cohesive energies of 22 transition metals missed by 0.4 eV per atom on average, and a compound carries its elements' errors in proportion.", "Without spin–orbit coupling, which lowers free atoms of Tl, Pb, Bi and Po, the cohesive energy is too high.", "A label such as Se1 counts that element's sites, in the structure's order.", "The formation energy is relative to bcc Li, hcp Tl, ω-Zr (lower in r²SCAN+rVV10 than its usual form) and trigonal Se.", "Our list of phases has no other structure of this formula, so none was compared.", "Without spin–orbit coupling, a narrow gap in r²SCAN+rVV10 of a compound of Sb, Te, Hg or Tl can be too wide as well as too narrow."], "structure": {"cell": {"a": 8.693, "b": 3.936, "c": 9.276, "beta": 107.16}, "sites": [["Li", "2e", 0.0735, 0.25, 0.1027], ["Tl", "2e", 0.2131, 0.25, 0.7601], ["Zr", "2e", 0.6793, 0.25, 0.6551], ["Se", "2e", 0.1233, 0.25, 0.3814], ["Se", "2e", 0.5398, 0.25, 0.3452], ["Se", "2e", 0.7759, 0.25, 0.9491]], "relaxed_in": "r²SCAN+rVV10", "before_relaxation": {"source": "a calculated one from the Alexandria database", "space_group": "P2_1/m", "cell": {"a": 8.871, "b": 3.968, "c": 9.427, "beta": 107.97}, "sites": [["Li", "2e", 0.0747, 0.25, 0.1031], ["Tl", "2e", 0.2114, 0.25, 0.7595], ["Zr", "2e", 0.6777, 0.25, 0.6568], ["Se", "2e", 0.1277, 0.25, 0.3802], ["Se", "2e", 0.5394, 0.25, 0.3467], ["Se", "2e", 0.7775, 0.25, 0.9497]]}}, "values": {"formation_energy_eV_per_atom": -1.255, "energy_above_hull_meV_per_atom": 40, "cohesive_energy_eV_per_atom": 4.27, "band_gap_eV": 1.02, "gap_is_direct": false, "least_direct_gap_eV": 1.04, "density_g_per_cm3": 5.91, "volume_Å3_per_atom": 25.27, "magnetic_order": "none", "formation_energy_with_spin_orbit_eV_per_atom": -1.228, "band_gap_with_spin_orbit_eV": 0.98, "least_direct_gap_with_spin_orbit_eV": 0.99, "dimensions_of_bonding": 3, "is_polar": false, "nearest_neighbours_Å": {"Li–Se": 2.49, "Zr–Se": 2.61, "Tl–Se": 3.27}, "neighbours": {"Li": "4 Se (3 at 2.49 and 1 at 2.56 Å) [LiSe₄ tetrahedron, angles 105 to 115°]", "Tl": "7 Se at 3.27 to 3.45 Å", "Zr": "6 Se at 2.61 to 2.77 Å [ZrSe₆ octahedron, angles 85 to 96°]", "Se1": "1 Li at 2.49 Å, 2 Zr at 2.70 Å and 3 Tl (1 at 3.37 and 2 at 3.45 Å)", "Se2": "3 Zr (2 at 2.74 and 1 at 2.77 Å) and 2 Tl at 3.27 Å", "Se3": "3 Li (2 at 2.49 and 1 at 2.56 Å), 1 Zr at 2.61 Å and 2 Tl at 3.32 Å"}, "shortest_distances_of_other_pairs_Å": {"Li–Li": 2.78, "Li–Zr": 3.27, "Li–Tl": 3.68, "Tl–Tl": 3.94, "Zr–Zr": 3.94}, "lowest_mixture_of_other_formulas": [{"formula": "Li2ZrSe3", "space_group": "C2/m", "share_of_atoms": 0.5, "formation_energy_eV_per_atom": -1.54, "structure_is_by_analogy": true}, {"formula": "Tl2ZrSe3", "space_group": "P2_1/m", "share_of_atoms": 0.5, "formation_energy_eV_per_atom": -1.051, "structure_is_by_analogy": true}], "energy_above_that_mixture_meV_per_atom": 40}, "notes_on_the_results": {"notes": ["Through its 4 Se, Li shares edges with 2 Li, 3 Tl and 2 Zr, and corners with 2 Li (Li–Se–Li 105°), 3 Tl and 1 Zr. Through its 7 Se, Tl shares faces with 2 Tl, edges with 3 Li, 2 Tl and 4 Zr, and corners with 3 Li and 6 Zr. Through its 6 Se, Zr shares edges with 2 Li, 4 Tl and 4 Zr, and corners with 1 Li and 6 Tl.", "No moments survive from a start with parallel spins.", "The band gap is indirect, from the zone-boundary point k = (0.5, 0, −0.5) to a point near k = (0.31, 0, −0.24). At their nearest, the two edges' k-points lie 0.20 Å⁻¹ apart. The least direct gap lies at the zone-boundary point k = (0.5, 0, −0.5). Here k is in the reciprocal axes of the conventional cell."], "on_the_method": {"known_error": "On compounds with a large volume per atom in our tests, it missed measured formation enthalpies by 0.06 eV per atom and volumes by 1.7% on average. Its competing phases and elements may have used any of our builds. Put on one zero, their energies agreed within 0.13 meV per atom in nine of ten, but about one magnetic run in fifty ended in another state."}}, "run_times": {"relaxation_and_ground_state": ["The learned potential PET-MAD, first guess at the structure, which DFT may not use (12 atoms): 14 s on 4 vCPUs (AMD EPYC).", "Our DFT code, r²SCAN+rVV10 single point, 2 runs (12 atoms): 16 s (24 k-points) and 19 s (36 k-points, spin-polarised) on 4 vCPUs (Intel Xeon).", "Our DFT code, r²SCAN+rVV10 relaxation, 2 runs (12 atoms): 11 s (36 k-points, 7 steps) and 14 s (120 k-points, 3 steps) on 16 vCPUs (Intel Xeon).", "Our DFT code, r²SCAN+rVV10 single point with band energies, 2 runs (12 atoms, 36 k-points): 7 s (bands at 49 k-points) and 9 s (bands at 89 k-points) on 16 vCPUs.", "Our DFT code, r²SCAN+rVV10 single point with band energies (12 atoms, 36 k-points, bands at 10 k-points): 8 s on 4 vCPUs (Intel Xeon).", "Our DFT code, r²SCAN+rVV10+SOC single point with band energies (12 atoms, 24 k-points, bands at 13 k-points): 15 s on 16 vCPUs (Intel Xeon).", "Together these used 19 vCPU-minutes."]}}